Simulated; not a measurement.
{"formula": "Gd3ZnAlS7", "space_group": "P6_3", "property": "shifts of the vibrations at Γ with pressure", "method": {"name": "harmonic modes at Γ, from force constants by displacements in r²SCAN, in cells with 2% less and more volume, with the shape and atoms relaxed, in the same magnetic order", "program": "The DFT code, with our own scripts for the modes and their slopes", "known_error": "We haven't tested a magnet's slopes against measurement, but in 14 insulators without moments, half of 62 measured slopes, all under 10 cm⁻¹ per GPa, were met within 0.4."}, "notes": ["A Grüneisen parameter is −d ln ν/d ln V, and a slope is that times the frequency over the bulk modulus, both at zero pressure and 0 K.", "Under 50 cm⁻¹ neither a Grüneisen parameter nor a slope counts as a value, since a small error in the forces can change them much.", "In our tests, two codes' Grüneisen parameters differed by up to 0.15 for lines above 170 cm⁻¹, and mostly by up to 0.4 for those from 90 to 150, and none under 90 was compared. For a line near 90 cm⁻¹ that pressure softens fast, they were −5.9 and −4.4.", "Polar modes are taken at their transverse frequencies.", "The magnetic order lowers the symmetry, and so splits some lines. Their means are given.", "The remaining notes are on the crystal's structure and ground state.", "The gap in r²SCAN is typically 20 to 30% too narrow, by our tests.", "r²SCAN can choose the wrong magnetic order, or give one to a crystal that really has none."], "caution": "The crystal's structure or ground state is in some doubt; see the notes after the results.", "values": {"highest_mode_slope_cm-1_per_GPa": 8.4, "highest_mode_gruneisen_parameter": 1.03, "least_gruneisen_parameter_of_modes_from_50_cm-1": -0.09, "modes": [{"frequency_cm-1": 43, "symmetry": "A", "allowed_in": "Raman and infrared", "gruneisen_parameter": null, "slope_cm-1_per_GPa": null, "kinetic_energy_and_motion": "Zn 63%, Gd 31%"}, {"frequency_cm-1": 47, "symmetry": "A", "allowed_in": "Raman and infrared", "gruneisen_parameter": null, "slope_cm-1_per_GPa": null, "kinetic_energy_and_motion": "Gd 67%, Zn 25%"}, {"frequency_cm-1": 67, "symmetry": "E2", "allowed_in": "Raman", "gruneisen_parameter": 1.4, "slope_cm-1_per_GPa": 1.7, "kinetic_energy_and_motion": "Gd 80%"}, {"frequency_cm-1": 68, "symmetry": "B", "allowed_in": "neither Raman nor infrared", "gruneisen_parameter": 2.0, "slope_cm-1_per_GPa": 2.4, "kinetic_energy_and_motion": "Gd 93%"}, {"frequency_cm-1": 75, "symmetry": "E1", "allowed_in": "Raman and infrared", "gruneisen_parameter": 1.0, "slope_cm-1_per_GPa": 1.3, "kinetic_energy_and_motion": "Gd 88%"}, {"frequency_cm-1": 80, "symmetry": "E2", "allowed_in": "Raman", "gruneisen_parameter": 0.3, "slope_cm-1_per_GPa": 0.4, "kinetic_energy_and_motion": "Gd 59%, Zn 22%, S 18%"}, {"frequency_cm-1": 89, "symmetry": "B", "allowed_in": "neither Raman nor infrared", "gruneisen_parameter": 0.5, "slope_cm-1_per_GPa": 0.8, "kinetic_energy_and_motion": "Gd 74%"}, {"frequency_cm-1": 91, "symmetry": "E1", "allowed_in": "Raman and infrared", "gruneisen_parameter": 1.5, "slope_cm-1_per_GPa": 2.4, "kinetic_energy_and_motion": "Gd 76%"}, {"frequency_cm-1": 93, "symmetry": "E2", "allowed_in": "Raman", "gruneisen_parameter": 1.4, "slope_cm-1_per_GPa": 2.4, "kinetic_energy_and_motion": "Gd 77%"}, {"frequency_cm-1": 98, "symmetry": "E2", "allowed_in": "Raman", "gruneisen_parameter": 0.3, "slope_cm-1_per_GPa": 0.5, "kinetic_energy_and_motion": "Gd 53%, Zn 27%, S 19%"}, {"frequency_cm-1": 104, "symmetry": "B", "allowed_in": "neither Raman nor infrared", "gruneisen_parameter": 0.9, "slope_cm-1_per_GPa": 1.7, "kinetic_energy_and_motion": "Zn 72%, Gd 19%"}, {"frequency_cm-1": 118, "symmetry": "E1", "allowed_in": "Raman and infrared", "gruneisen_parameter": 1.0, "slope_cm-1_per_GPa": 2.0, "kinetic_energy_and_motion": "Zn 36%, S 35%, Gd 28%"}, {"frequency_cm-1": 128, "symmetry": "B", "allowed_in": "neither Raman nor infrared", "gruneisen_parameter": 1.3, "slope_cm-1_per_GPa": 3.0, "kinetic_energy_and_motion": "Gd 83%"}, {"frequency_cm-1": 137, "symmetry": "A", "allowed_in": "Raman and infrared", "gruneisen_parameter": 2.2, "slope_cm-1_per_GPa": 5.4, "kinetic_energy_and_motion": "Gd 62%, S 36%"}, {"frequency_cm-1": 139, "symmetry": "E1", "allowed_in": "Raman and infrared", "gruneisen_parameter": 0.9, "slope_cm-1_per_GPa": 2.3, "kinetic_energy_and_motion": "S 51%, Al 25%, Gd 22%"}, {"frequency_cm-1": 149, "symmetry": "E2", "allowed_in": "Raman", "gruneisen_parameter": 0.8, "slope_cm-1_per_GPa": 2.1, "kinetic_energy_and_motion": "S 58%, Al 33%"}, {"frequency_cm-1": 159, "symmetry": "A", "allowed_in": "Raman and infrared", "gruneisen_parameter": 1.4, "slope_cm-1_per_GPa": 3.9, "kinetic_energy_and_motion": "S 66%, Gd 27%"}, {"frequency_cm-1": 176, "symmetry": "B", "allowed_in": "neither Raman nor infrared", "gruneisen_parameter": 1.75, "slope_cm-1_per_GPa": 5.4, "kinetic_energy_and_motion": "S 94%"}, {"frequency_cm-1": 179, "symmetry": "E1", "allowed_in": "Raman and infrared", "gruneisen_parameter": 0.72, "slope_cm-1_per_GPa": 2.3, "kinetic_energy_and_motion": "S 83%"}, {"frequency_cm-1": 179, "symmetry": "A", "allowed_in": "Raman and infrared", "gruneisen_parameter": 0.59, "slope_cm-1_per_GPa": 1.9, "kinetic_energy_and_motion": "S 57%, Gd 39%"}, {"frequency_cm-1": 195, "symmetry": "E2", "allowed_in": "Raman", "gruneisen_parameter": 1.04, "slope_cm-1_per_GPa": 3.6, "kinetic_energy_and_motion": "S 87%"}, {"frequency_cm-1": 196, "symmetry": "A", "allowed_in": "Raman and infrared", "gruneisen_parameter": 1.49, "slope_cm-1_per_GPa": 5.2, "kinetic_energy_and_motion": "S 95%"}, {"frequency_cm-1": 205, "symmetry": "B", "allowed_in": "neither Raman nor infrared", "gruneisen_parameter": 1.16, "slope_cm-1_per_GPa": 4.2, "kinetic_energy_and_motion": "S 63%, Al 19%, Gd 18%"}, {"frequency_cm-1": 211, "symmetry": "A", "allowed_in": "Raman and infrared", "gruneisen_parameter": 1.64, "slope_cm-1_per_GPa": 6.1, "kinetic_energy_and_motion": "S 87%"}, {"frequency_cm-1": 211, "symmetry": "E1", "allowed_in": "Raman and infrared", "gruneisen_parameter": 1.2, "slope_cm-1_per_GPa": 4.5, "kinetic_energy_and_motion": "S 93%"}, {"frequency_cm-1": 212, "symmetry": "E2", "allowed_in": "Raman", "gruneisen_parameter": 1.35, "slope_cm-1_per_GPa": 5.0, "kinetic_energy_and_motion": "S 97%"}, {"frequency_cm-1": 223, "symmetry": "B", "allowed_in": "neither Raman nor infrared", "gruneisen_parameter": 2.13, "slope_cm-1_per_GPa": 8.3, "kinetic_energy_and_motion": "S 96%"}, {"frequency_cm-1": 230, "symmetry": "E2", "allowed_in": "Raman", "gruneisen_parameter": 1.63, "slope_cm-1_per_GPa": 6.6, "kinetic_energy_and_motion": "S 94%"}, {"frequency_cm-1": 230, "symmetry": "E1", "allowed_in": "Raman and infrared", "gruneisen_parameter": 1.65, "slope_cm-1_per_GPa": 6.7, "kinetic_energy_and_motion": "S 96%"}, {"frequency_cm-1": 237, "symmetry": "E1", "allowed_in": "Raman and infrared", "gruneisen_parameter": 1.18, "slope_cm-1_per_GPa": 4.9, "kinetic_energy_and_motion": "S 85%"}, {"frequency_cm-1": 244, "symmetry": "E2", "allowed_in": "Raman", "gruneisen_parameter": 1.11, "slope_cm-1_per_GPa": 4.8, "kinetic_energy_and_motion": "S 94%"}, {"frequency_cm-1": 248, "symmetry": "B", "allowed_in": "neither Raman nor infrared", "gruneisen_parameter": 0.84, "slope_cm-1_per_GPa": 3.6, "kinetic_energy_and_motion": "S 94%"}, {"frequency_cm-1": 260, "symmetry": "E2", "allowed_in": "Raman", "gruneisen_parameter": 1.02, "slope_cm-1_per_GPa": 4.7, "kinetic_energy_and_motion": "S 94%"}, {"frequency_cm-1": 268, "symmetry": "A", "allowed_in": "Raman and infrared", "gruneisen_parameter": 0.52, "slope_cm-1_per_GPa": 2.5, "kinetic_energy_and_motion": "S 80%, Al 20%"}, {"frequency_cm-1": 282, "symmetry": "E1", "allowed_in": "Raman and infrared", "gruneisen_parameter": 1.02, "slope_cm-1_per_GPa": 5.1, "kinetic_energy_and_motion": "S 96%"}, {"frequency_cm-1": 287, "symmetry": "B", "allowed_in": "neither Raman nor infrared", "gruneisen_parameter": 0.66, "slope_cm-1_per_GPa": 3.3, "kinetic_energy_and_motion": "S 88%"}, {"frequency_cm-1": 328, "symmetry": "B", "allowed_in": "neither Raman nor infrared", "gruneisen_parameter": 0.11, "slope_cm-1_per_GPa": 0.7, "kinetic_energy_and_motion": "S 98%; stretches Zn–S"}, {"frequency_cm-1": 344, "symmetry": "A", "allowed_in": "Raman and infrared", "gruneisen_parameter": 0.12, "slope_cm-1_per_GPa": 0.7, "kinetic_energy_and_motion": "S 97%; stretches Zn–S"}, {"frequency_cm-1": 354, "symmetry": "A", "allowed_in": "Raman and infrared", "gruneisen_parameter": 0.74, "slope_cm-1_per_GPa": 4.6, "kinetic_energy_and_motion": "S 99%"}, {"frequency_cm-1": 355, "symmetry": "E2", "allowed_in": "Raman", "gruneisen_parameter": -0.09, "slope_cm-1_per_GPa": -0.6, "kinetic_energy_and_motion": "S 70%, Zn 29%; stretches Zn–S"}, {"frequency_cm-1": 359, "symmetry": "B", "allowed_in": "neither Raman nor infrared", "gruneisen_parameter": 0.72, "slope_cm-1_per_GPa": 4.5, "kinetic_energy_and_motion": "S 99%"}, {"frequency_cm-1": 361, "symmetry": "E1", "allowed_in": "Raman and infrared", "gruneisen_parameter": -0.05, "slope_cm-1_per_GPa": -0.3, "kinetic_energy_and_motion": "S 69%, Zn 30%; stretches Zn–S"}, {"frequency_cm-1": 432, "symmetry": "E1", "allowed_in": "Raman and infrared", "gruneisen_parameter": 0.65, "slope_cm-1_per_GPa": 4.9, "kinetic_energy_and_motion": "Al 56%, S 43%; stretches Al–S"}, {"frequency_cm-1": 446, "symmetry": "E2", "allowed_in": "Raman", "gruneisen_parameter": 0.61, "slope_cm-1_per_GPa": 4.8, "kinetic_energy_and_motion": "Al 56%, S 43%; stretches Al–S"}, {"frequency_cm-1": 462, "symmetry": "A", "allowed_in": "Raman and infrared", "gruneisen_parameter": 1.06, "slope_cm-1_per_GPa": 8.6, "kinetic_energy_and_motion": "Al 60%, S 40%; stretches Al–S"}, {"frequency_cm-1": 467, "symmetry": "B", "allowed_in": "neither Raman nor infrared", "gruneisen_parameter": 1.03, "slope_cm-1_per_GPa": 8.4, "kinetic_energy_and_motion": "Al 62%, S 38%; stretches Al–S"}], "bulk_modulus_GPa": 57, "percent_change_of_axes_for_1_percent_of_volume": {"a": 0.31, "c": 0.38}}, "structure": {"cell": {"a": 9.785, "c": 6.21}, "sites": [["Gd", "6c", 0.1524, 0.3792, 0], ["Zn", "2a", 0, 0, 0.1602], ["Al", "2b", "1/3", "2/3", 0.4224], ["S", "2b", "1/3", "2/3", 0.7843], ["S", "6c", 0.0948, 0.572, 0.2686], ["S", "6c", 0.1099, 0.2561, 0.5795]], "relaxed_in": "r²SCAN", "starting_structure": "a calculated one from the Materials Project"}, "ground_state": {"method": "r²SCAN", "program": "dft", "energy_above_hull_meV_per_atom": 41, "magnetic_order": "antiferromagnetic", "kind_of_order_is_decided_in_this_method": false}, "notes_on_the_results": {"notes": ["A separate calculation of its harmonic spectrum, by frozen waves, found no imaginary mode at its own wavevectors.", "The remaining notes are on the crystal's structure and ground state.", "The crystal's relaxation moved far from the starting structure.", "The magnetic order is undecided, since the lowest states are too close to rank with confidence."]}, "run_times": {"this_property": ["r²SCAN relaxation in a fixed cell, 7 runs (24 atoms, 96 k-points, spin-polarised): from 2.8 min (3 steps) to 5.0 min (5 steps) on 16 vCPUs (AMD EPYC), summing to 26 min.", "r²SCAN finite-difference Γ-point phonons with their ground state, 3 runs (24 atoms, 36 k-points, spin-polarised): 74 to 92 min each on 16 vCPUs (Intel Xeon), summing to 4.1 h.", "Together these used 72 vCPU-hours."]}}